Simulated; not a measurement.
{"host": "amorphous WN", "what": "The cells of an amorphous conductor, as hosts for diffusing guests.", "lab_check": "Only four hosts' densities were compared with measured ones, and with no pass mark. The main method's was 3% under that of Ta–Si–N (from Pokela et al.'s atomic density, 1991), 7% over that of Ni–P (Ogi et al., 2002), 0.2% under that of CuZr (as quoted in arXiv:2508.11989), and 3% under that of Pd₄Si (as quoted by Rodríguez et al., 2022).", "method": "Plane-wave PAW r²SCAN, with a Gaussian smearing of 0.1 eV. The lattices and values are on a shifted 2×2×2 mesh, and the atoms were last relaxed at the one k-point (¼, ¼, ¼). PBEsol's and RPBE's densities only scale those cells to the same pressure. The states at the Fermi level are a mean over 0.5 eV, of both spins. Neighbours lie within 0.45 Å of the sum of the two covalent radii.", "cells": "3 periodic cells with no surface, chosen from four or five for a low energy and no strong Bragg peak, though so small a cell can be partly ordered or demixed. Learned potentials quenched them from the melt (NEP89, under 1 GPa, at about 200 and 500 K/ps; PET-MAD-S 1.6 at about 300 K/ps), with springs to keep hot anions from pairing. The learned PET-MAD-S 1.6 annealed each briefly and kept whichever of 360 or more local disturbances, swaps of unlike atoms among them, lowered it, and r²SCAN relaxed it to about zero stress. Such a glass can still settle further, and a deposited film can be more porous, less pure or crystalline.", "atoms_in_a_cell": {"N": 56, "W": 56}, "in_r²SCAN_without_spin": {"density_g_cm3": 14.01, "one_cell's_rough_bulk_modulus_GPa": 280, "states_at_the_Fermi_level_per_eV_and_atom": 0.3, "mean_Bader_charges_e": {"N": -1.47, "W": 1.47}}, "density_g_cm3": {"r²SCAN": 14.01, "PBEsol": 14.17, "RPBE": 13.61}, "neighbours_in_r²SCAN": {"W around N": {"count": 4.36, "mean_Å": 2.11}, "N around W": {"count": 4.36, "mean_Å": 2.11}, "W around W": {"count": 9.13, "mean_Å": 3.06}}, "cells_in_r²SCAN_Å": [{"lattice": [[10.763, -0.192, -0.205], [-0.199, 11.307, 0.134], [-0.212, 0.146, 10.714]], "atoms": "N 8.37 9.46 9.44; N 9.77 0.26 0.64; N -0.23 3.30 10.56; N 4.60 7.97 0.07; N 4.34 0.76 4.50; N 1.50 3.81 1.69; N 6.89 9.23 0.66; N -0.14 0.24 8.98; N 9.00 7.17 4.94; N 1.99 6.05 5.97; N 10.44 5.19 8.51; N 4.58 4.49 3.66; N 4.48 8.03 3.56; N 10.01 6.41 2.49; N 8.82 4.18 1.16; N 10.27 2.41 2.79; N 0.87 7.97 4.24; N 10.26 2.76 7.90; N 2.75 9.51 4.52; N 0.53 9.31 9.46; N 2.48 7.48 8.62; N 3.46 9.78 1.78; N 10.06 7.10 10.27; N 10.15 4.69 5.70; N 7.68 2.21 3.73; N 3.23 10.45 9.63; N 7.65 6.00 7.45; N 7.92 3.40 5.98; N 1.17 11.27 2.09; N 7.80 3.85 9.45; N 6.23 9.89 4.52; N 5.66 0.51 10.26; N 4.51 5.43 8.35; N 7.75 0.36 6.18; N 7.64 1.69 0.92; N 1.22 0.07 4.88; N 3.94 1.09 1.87; N 6.57 6.04 4.78; N 5.04 4.21 6.10; N 1.73 3.45 5.82; N 7.78 6.50 10.28; N 2.50 6.18 0.71; N 5.25 2.52 8.15; N 7.80 8.92 7.01; N 5.05 10.20 7.80; N 10.12 1.66 5.48; N 4.36 7.54 6.23; N 0.02 8.30 7.02; N 7.97 0.94 8.74; N 3.07 1.85 9.86; N 8.85 10.14 3.43; N 3.04 1.02 7.11; N 6.67 5.42 1.90; N 2.32 9.70 7.12; N 1.99 3.82 8.57; N -0.18 8.98 1.57; W 0.98 4.86 7.17; W 1.31 4.89 10.18; W 2.45 0.80 3.42; W 9.73 11.00 5.05; W 9.77 8.35 3.33; W 2.82 7.40 4.65; W 6.51 3.85 4.67; W 7.89 6.48 3.33; W 8.78 8.07 0.44; W 0.32 10.54 0.22; W 0.95 2.18 9.28; W 10.50 4.47 2.10; W 4.52 0.64 8.46; W 5.13 4.41 0.91; W 9.61 6.41 6.72; W 8.74 3.87 7.68; W 9.50 0.95 7.27; W 7.96 8.97 5.06; W 1.61 9.26 2.70; W 5.18 9.72 9.87; W 4.43 10.05 3.58; W 7.30 3.40 2.08; W 1.43 1.55 6.18; W 6.36 2.57 10.01; W 6.94 1.95 7.09; W 5.95 0.74 1.59; W 1.48 3.13 3.74; W 6.41 0.64 4.47; W 3.54 7.71 1.70; W 0.39 1.86 1.32; W 6.36 7.04 0.62; W 7.37 7.78 8.62; W 9.31 5.07 10.27; W 6.39 5.37 9.09; W 7.02 9.76 2.55; W 0.44 7.36 8.81; W 1.06 9.45 5.63; W 9.77 9.56 7.88; W 5.67 6.02 6.61; W 3.68 6.57 9.71; W 8.59 0.74 2.58; W 4.51 2.53 3.29; W 9.37 3.27 4.44; W 4.53 2.17 6.10; W 3.78 8.66 7.56; W 0.72 7.00 1.25; W 3.98 3.74 9.36; W 0.35 5.95 4.46; W 1.54 10.91 8.56; W 2.99 2.69 0.96; W 5.27 6.30 3.18; W 7.07 10.50 8.07; W 3.25 4.63 5.21; W 2.86 5.10 2.60; W 7.74 11.14 0.06; W 2.93 0.00 0.40"}, {"lattice": [[10.777, 0.154, -0.033], [0.161, 11.444, -0.172], [-0.034, -0.169, 10.748]], "atoms": "N 1.05 10.95 7.47; N 3.66 5.52 1.98; N 0.94 6.60 2.58; N 3.34 1.95 5.51; N 10.37 7.64 7.04; N 1.51 4.53 7.42; N 4.52 6.62 5.97; N 4.42 10.09 3.77; N 7.28 7.88 8.52; N 10.46 1.80 5.87; N 5.46 2.34 3.15; N 9.82 7.58 0.59; N 10.14 5.13 9.77; N 2.13 5.56 10.07; N 2.42 7.94 6.00; N 2.15 9.22 1.39; N 0.52 9.54 3.77; N 6.18 5.93 1.84; N 8.06 1.06 0.45; N 5.84 4.61 4.63; N 1.03 9.88 9.95; N 0.12 1.61 3.14; N 3.74 0.21 0.02; N 6.78 9.73 6.79; N 4.86 7.80 9.64; N 5.04 0.73 8.79; N 7.44 3.53 9.60; N 1.20 5.70 4.96; N 6.85 5.96 6.94; N 9.40 3.03 1.12; N 9.70 1.99 8.94; N 5.95 7.78 4.19; N 9.38 5.45 2.21; N 4.13 5.67 8.18; N 7.51 10.04 4.18; N 3.09 2.96 0.38; N 1.69 1.71 8.51; N 5.80 2.52 0.56; N 6.87 10.40 9.86; N 8.27 3.26 3.57; N 3.49 9.73 8.00; N 7.40 0.99 7.80; N 5.85 0.96 5.36; N 8.25 6.13 4.67; N 9.21 4.23 6.74; N 7.32 6.19 10.35; N 5.87 10.86 1.67; N 7.42 8.65 1.76; N 1.91 7.70 8.56; N 9.97 10.33 1.47; N 2.15 11.35 4.97; N 4.29 3.16 8.05; N 1.02 4.20 1.53; N 2.38 0.33 2.46; N 0.76 1.13 0.53; N 6.72 3.14 6.80; W 10.39 3.78 2.85; W 7.42 2.42 1.84; W 1.81 2.34 2.00; W 0.28 8.43 2.01; W 5.65 0.57 0.13; W 0.13 4.11 5.90; W 6.25 7.80 6.37; W 9.02 6.26 6.52; W 2.28 11.11 0.49; W 0.58 5.95 0.57; W 0.74 6.10 8.46; W 4.35 3.47 1.83; W 8.12 6.78 1.44; W 9.89 9.28 10.28; W 10.19 11.16 6.22; W 2.64 5.87 6.24; W 9.17 1.55 4.30; W 2.31 9.87 6.39; W 7.89 10.57 0.96; W 2.32 10.13 3.33; W 3.80 4.32 9.74; W 0.41 9.05 8.12; W 6.72 8.40 10.43; W 2.03 7.73 10.52; W 6.03 6.27 8.80; W 10.25 6.17 3.98; W 3.97 8.26 4.67; W 4.67 7.10 0.74; W 8.71 2.28 6.95; W 5.52 8.97 2.44; W 8.02 8.05 3.92; W 5.26 4.64 6.66; W 2.81 7.52 2.44; W 9.23 3.43 10.07; W 4.05 3.48 4.50; W 3.42 1.75 9.47; W 6.57 0.42 3.46; W 2.04 4.86 3.24; W 8.95 6.97 9.35; W 7.61 11.31 5.79; W 6.70 2.70 4.89; W 5.02 10.57 7.36; W 3.91 7.75 7.75; W 6.16 2.47 8.51; W 1.47 2.01 4.77; W 10.45 8.66 5.27; W 4.06 0.04 5.35; W 7.52 5.11 3.19; W 9.34 10.47 3.50; W 4.90 6.02 3.51; W 2.46 2.86 7.21; W 8.38 0.17 9.37; W 9.77 0.92 1.54; W 0.31 0.31 9.31; W 6.23 4.55 0.23; W 8.63 8.98 7.42"}, {"lattice": [[10.855, -0.295, 0.011], [-0.293, 10.752, -0.032], [0.008, -0.035, 11.254]], "atoms": "N 9.33 7.34 7.94; N 4.16 5.74 7.06; N 4.61 10.55 11.19; N 3.33 0.46 9.08; N 10.70 3.69 4.15; N 3.25 4.16 10.49; N 0.67 7.35 1.08; N 1.21 10.33 0.35; N 8.65 3.03 1.35; N 0.51 0.83 5.79; N 10.67 5.09 8.50; N 9.16 4.10 6.33; N 6.12 2.09 0.83; N 4.85 7.54 10.20; N 5.33 4.24 2.43; N 6.11 1.92 6.60; N 5.46 8.22 7.76; N 8.38 9.68 7.73; N 1.71 7.79 4.54; N 3.39 2.03 1.23; N 2.14 4.46 2.85; N 3.14 9.60 2.96; N 9.34 1.44 9.93; N 0.32 2.02 1.14; N 0.20 9.10 2.91; N 2.73 8.72 9.60; N 6.47 9.62 5.05; N 6.89 9.17 0.38; N 6.48 4.29 11.00; N 10.22 8.01 10.57; N 0.69 0.18 8.85; N 2.43 7.88 7.06; N 6.26 4.36 6.12; N 0.34 4.35 10.93; N 5.07 2.67 9.20; N 2.01 5.11 5.62; N 5.98 0.89 3.24; N 6.62 10.30 9.36; N 4.65 5.86 4.35; N 9.01 9.53 4.40; N 8.11 6.32 9.85; N 8.60 1.11 6.20; N 7.25 7.00 5.50; N 1.81 1.07 3.22; N 7.98 4.20 3.92; N 3.54 -0.05 6.45; N 6.10 7.74 2.79; N 8.62 8.37 2.09; N 3.95 2.43 4.43; N 2.10 3.90 7.84; N 8.36 5.87 1.50; N 10.65 6.15 5.80; N 0.19 9.24 6.87; N -0.04 2.69 7.59; N 8.34 3.62 9.06; N 3.53 7.46 1.42; W 9.26 1.10 1.87; W 0.43 4.62 6.73; W 0.18 0.95 10.74; W 3.66 5.63 2.55; W 7.54 7.90 8.50; W 7.16 0.43 7.62; W 9.88 6.88 2.40; W 1.94 7.93 2.50; W 6.59 3.43 8.00; W 5.20 3.91 4.48; W 6.46 0.12 1.40; W 0.50 7.36 7.77; W 2.90 9.38 4.94; W 4.69 3.61 0.61; W 10.26 3.07 9.39; W 5.21 9.53 3.44; W 2.33 1.20 5.25; W 0.07 0.21 3.79; W 1.76 1.96 8.55; W 5.98 1.18 10.11; W 10.06 9.08 8.91; W 8.27 7.71 0.08; W 3.67 7.05 8.57; W 2.00 9.74 7.96; W 0.91 2.87 2.85; W 3.68 6.08 11.15; W 9.54 10.19 6.21; W 3.84 0.83 2.98; W 7.87 2.74 10.83; W 10.52 8.02 4.83; W 1.00 5.85 4.02; W 7.58 8.19 3.92; W 9.50 4.25 2.62; W 8.57 5.41 8.16; W 10.28 2.25 5.57; W 8.44 -0.17 10.83; W 3.05 3.47 6.01; W 1.88 2.93 0.08; W 6.42 5.65 1.32; W 6.16 6.19 6.96; W 6.11 5.95 9.83; W 1.28 7.65 10.33; W 5.07 9.59 6.42; W 4.50 1.44 7.64; W 1.07 5.33 1.30; W 4.60 9.51 9.25; W 10.28 9.22 1.05; W 1.60 5.17 9.51; W 7.63 2.86 5.52; W 7.92 0.45 4.18; W 3.31 6.62 5.40; W 8.73 5.82 5.15; W 3.01 0.52 11.06; W 3.99 4.20 8.54; W 5.44 8.02 0.95; W 7.04 2.63 2.72"}], "run_times": ["r²SCAN relaxations of a host's cell, and its pressures in PBEsol and RPBE, in the DFT code, 4 runs (112 atoms): 47 to 62 s each on one H200.", "a search for open vacancies on the learned potential PET-MAD-S 1.6, 3 runs (112 atoms): 2,109 to 2,589 s each on 8 vCPUs (AMD EPYC).", "a search for paths on the learned potential PET-MAD-S 1.6, 3 runs (111 atoms): 1,472 to 3,069 s each on 4 vCPUs (AMD EPYC, Intel Xeon).", "r²SCAN relaxations and elastic bands in the DFT code, for a hop into a vacancy, 12 runs (111 atoms): 33 to 98 s each on one H200.", "searches for lower electronic states, and single points in r²SCAN, PBEsol and RPBE, in the DFT code (112 atoms): 30 s on one H200.", "searches for lower electronic states, and single points in r²SCAN, PBEsol and RPBE, in the DFT code, 2 runs (112 atoms): 30 to 36 s each on one H100.", "r²SCAN relaxations at two volumes in the DFT code (112 atoms): 17 s on one H200."]}